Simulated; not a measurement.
{"formula": "AgNiTc2O8", "space_group": "C2/m", "property": "relaxed structure and formation energy", "method": {"name": "r²SCAN+U (U = 2.4 eV on Ni)", "program": "dft", "known_error": "On oxides and halides with a U in our tests, it missed measured formation enthalpies by 0.03 eV per atom and volumes by 1% on average. Its competing phases and elements may have used any of our builds. Put on one zero, their energies agreed within 0.13 meV per atom in nine of ten, but about one magnetic run in fifty ended in another state."}, "notes": ["A learned potential took the relaxation's first steps, and DFT finished it. No distortion of lower symmetry was looked for, except any that an order of spins or orbitals brings, so the crystal may be unstable against one.", "The hull is built from a list of measured and predicted phases of these elements, in the same method. Most of those were relaxed by a learned potential and then loosely by DFT, which in a few left the potential's cell as it was.", "The energies of the metals with a U, and of O₂, F₂ and Cl₂, each have a shift that is fitted to measured formation enthalpies.", "The density takes Tc's mass number as 98.", "The states at the Fermi level are averaged over about 0.1 eV.", "A label such as O1 counts that element's sites, in the structure's order.", "Through its 6 O, Ag shares edges with 2 Ni, and corners with 6 Tc. Through its 6 O, Ni shares edges with 2 Ag, and corners with 6 Tc. Through its 4 O, Tc shares corners with 3 Ag and 3 Ni.", "The formation energy is relative to fcc Ag, Ni's fitted energy, hcp Tc and O₂'s fitted energy.", "Our list of phases has no other structure of this formula, so none was compared.", "Technetium has no stable isotope, so this crystal is radioactive.", "r²SCAN+U can choose the wrong magnetic order, or give one to a crystal that really has none.", "With a U, an order of the d orbitals can distort a crystal far more than it really does."], "caution": "Some of these results are doubtful; see the notes after them.", "values": {"formation_energy_eV_per_atom": -1.367, "energy_above_hull_meV_per_atom": 58, "band_gap_eV": 0.0, "states_at_fermi_level_per_eV_per_atom": 0.35, "unenhanced_sommerfeld_coefficient_mJ_per_K2_per_mol_of_atoms": 0.83, "density_g_per_cm3": 4.69, "volume_Å3_per_atom": 14.46, "magnetic_order": "ferromagnetic", "kind_of_order_is_decided_in_this_method": true, "net_moment_μB_per_formula_unit": 1.0, "dimensions_of_bonding": 3, "is_polar": false, "nearest_neighbours_Å": {"Tc–O": 1.72, "Ni–O": 2.0, "Ag–O": 2.29}, "neighbours": {"Ag": "6 O (2 at 2.29 and 4 at 2.46 Å) [AgO₆ octahedron, angles 71 to 109°]", "Ni": "6 O (2 at 2.00 and 4 at 2.06 Å) [NiO₆ octahedron]", "Tc": "4 O (1 at 1.72, 1 at 1.73 and 2 at 1.76 Å) [TcO₄ tetrahedron]", "O1": "1 Tc at 1.73 Å and 1 Ni at 2.00 Å (Tc–O–Ni 141°)", "O2": "1 Tc at 1.72 Å and 1 Ag at 2.29 Å (Tc–O–Ag 128°)", "O3": "1 Tc at 1.76 Å, 1 Ni at 2.06 Å (Tc–O–Ni 133°) and 1 Ag at 2.46 Å"}, "shortest_distances_of_other_pairs_Å": {"Ag–Ni": 3.45, "Ni–Tc": 3.5, "Ag–Tc": 3.62}, "lowest_mixture_of_other_formulas": [{"formula": "NiTc2O8", "space_group": "P-3", "share_of_atoms": 0.917, "formation_energy_eV_per_atom": -1.555, "structure_is_by_analogy": true}, {"formula": "Ag", "share_of_atoms": 0.083}], "energy_above_that_mixture_meV_per_atom": 58}, "structure": {"cell": {"a": 8.769, "b": 5.743, "c": 6.892, "beta": 90.78}, "sites": [["Ag", "2a", 0, 0, 0], ["Ni", "2c", 0, 0, 0.5], ["Tc", "4i", 0.3568, 0, 0.2704], ["O", "4i", 0.2254, 0, 0.4562], ["O", "4i", 0.259, 0, 0.0528], ["O", "8j", 0.0286, 0.2489, 0.7125]], "relaxed_in": "r²SCAN+U (U = 2.4 eV on Ni)", "before_relaxation": {"source": "a calculated one from the Alexandria database", "space_group": "P-3m1", "cell": {"a": 5.777, "c": 6.416}, "sites": [["Ag", "1a", 0, 0, 0], ["Ni", "1b", 0, 0, 0.5], ["Tc", "2d", "1/3", "2/3", 0.2261], ["O", "2d", "1/3", "2/3", 0.9559], ["O", "6i", 0.1632, 0.8368, 0.3048]]}}, "notes_on_the_results": {"notes": ["The crystal's relaxation moved far from the starting structure.", "The crystal's relaxation began in space group P-3m1 with 12 atoms in the primitive cell, and didn't keep that symmetry.", "The starting structure's symmetry leaves electrons in a partly filled degenerate level, so strains that split it were tried too, and led to this state.", "Occupations of the d shells' natural orbitals, out of 1 for each spin, with U = 2.4 eV on Ni: Ni, majority 0.99 × 3, 0.98 × 2 and minority 0.99 × 3, 0.18, 0.17.", "The electrons with a U may settle in several states, and this is the lowest that a search found in this cell. The orbitals with a U have less symmetry than the starting structure, and the atoms were free to follow.", "The crystal comes out as a metal with its U, which suits insulators: a U favours moments, and an order of charges or orbitals that would open a gap can be missed."]}, "run_times": {"relaxation_and_ground_state": ["The learned potential PET-OMat, first guess at the structure, which DFT may not use (12 atoms): 10 s on 4 vCPUs (Intel Xeon).", "r²SCAN+U single point, 37 runs (12 atoms): from 6 s (4×4×4 k-mesh, spin-polarised) to 33 s (5×5×5 k-mesh, spin-polarised, light settings) on 4 vCPUs (AMD EPYC), summing to 9.2 min.", "r²SCAN+U single point, 32 runs (spin-polarised): from 8 s (24 atoms, 75 k-points, light settings) to 59 s (24 atoms, 252 k-points) on 16 vCPUs, summing to 11 min.", "r²SCAN+U search for the lowest filling of the orbitals, 3 runs (12 atoms, 18 k-points, spin-polarised, light settings): 14 to 44 s each on 4 vCPUs (AMD EPYC), summing to 72 s.", "r²SCAN+U relaxation, 6 runs (spin-polarised): from 21 s (12 atoms, 288 k-points, 7 steps) to 86 s (12 atoms, 240 k-points, 21 steps) on 16 vCPUs, summing to 4.6 min.", "r²SCAN+U single point with band energies, 2 runs (12 atoms, 480 k-points, spin-polarised): 20 s (bands at 5 k-points) and 36 s (bands at 369 k-points) on 16 vCPUs (AMD EPYC).", "Together these used 5.0 vCPU-hours."]}}